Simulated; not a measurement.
{"formula": "Mg2Ni5AlB2", "space_group": "P4/mbm", "property": "Bader charges", "method": {"name": "r²SCAN, with Bader's analysis of the density", "program": "our DFT code", "known_error": "In our tests on over 100 crystals, our DFT code's and VASP's mean charges of an element differed by 0.01 e in the median, and by about 0.3 e at most, in perchlorates, where our DFT code's match a calculation with all the electrons."}, "notes": ["Sites are numbered by element in the order of the structure's list, and are given only where an element's atoms differ by 0.05 e or more.", "A Bader charge is not an oxidation state: in a salt it's usually smaller, and in an alloy it also counts how the atoms share the space.", "Our own script averages the atoms' charges, and gives any maximum of the density on a bond between two like atoms of a non-metal or metalloid to those atoms.", "Electrons between the atoms, as in an electride, count as an atom's unless the density has a maximum there."], "caution": "The crystal's structure or ground state is in some doubt; see the notes after the results.", "values": {"mean_charges_e": {"Mg": 1.62, "Ni": -0.78, "Al": 1.59, "B": -0.46}, "charges_of_unlike_sites_e": {"Ni1": -0.4, "Ni2": -0.88}, "mean_basin_volumes_Å3": {"Mg": 5.1, "Ni": 14.8, "Al": 7.5, "B": 8.7}}, "structure": {"cell": {"a": 8.669, "c": 2.905}, "sites": [["Mg", "4g", 0.1772, 0.6772, 0], ["Ni", "2c", 0, 0.5, 0.5], ["Ni", "8j", 0.0688, 0.2236, 0.5], ["Al", "2a", 0, 0, 0], ["B", "4g", 0.3795, 0.8795, 0]], "relaxed_in": "r²SCAN", "starting_structure": "a calculated one from the Alexandria database"}, "ground_state": {"method": "r²SCAN", "program": "our DFT code", "energy_above_hull_meV_per_atom": 9, "magnetic_order": "ferromagnetic", "kind_of_order_is_decided_in_this_method": false}, "notes_on_the_results": {"notes": ["The remaining notes are on the crystal's structure and ground state.", "The magnetic order is undecided, since the lowest states are too close to rank with confidence. DFT often gives a metal weak moments that the real one lacks, so this one's may not be real."]}, "run_times": {"this_property": ["Our DFT code, r²SCAN single point with Bader charges (20 atoms, 384 k-points, spin-polarised): 86 s on 16 vCPUs (AMD EPYC)."]}}